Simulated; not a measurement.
{"formula": "ScTiIr2", "space_group": "P4/mmm", "property": "relaxed structure and formation energy", "method": {"name": "r²SCAN", "program": "our DFT code", "known_error": "On alloys and other crystals with few anions or none in our tests, it missed measured formation enthalpies by 0.05 eV per atom and volumes by 1.5% on average. Its competing phases and elements may have used any of our builds. Put on one zero, their energies agreed within 0.13 meV per atom in nine of ten, but about one magnetic run in fifty ended in another state."}, "notes": ["A learned potential took the relaxation's first steps, and DFT finished it. No distortion of lower symmetry was looked for, except any that an order of spins or orbitals brings, so the crystal may be unstable against one.", "The values with spin–orbit coupling rest on a further run, with no atom moved. All the others leave it out. In our tests on six compounds, our DFT code and VASP differed by 0.01 eV per atom on average in the coupling's effect on the formation energy.", "The hull is built from a list of measured and predicted phases of these elements, in the same method. Most of those were relaxed by a learned potential and then loosely by DFT, which in a few left the potential's cell as it was.", "In our tests the cohesive energies of 22 transition metals missed by 0.4 eV per atom on average, and a compound carries its elements' errors in proportion.", "The states at the Fermi level are averaged over about 0.1 eV.", "The formation energy is relative to hcp Sc (ferromagnetic in r²SCAN, unlike the real metal; the moments lower that metal by about 40 meV per Sc atom), ω-Ti (lower in r²SCAN than its usual form) and fcc Ir."], "structure": {"cell": {"a": 4.551, "c": 3.038}, "sites": [["Sc", "1a", 0, 0, 0], ["Ti", "1c", 0.5, 0.5, 0], ["Ir", "2e", 0, 0.5, 0.5]], "relaxed_in": "r²SCAN", "before_relaxation": {"source": "a calculated one from the Alexandria database", "space_group": "P4/mmm", "cell": {"a": 4.589, "c": 3.033}, "sites": [["Sc", "1a", 0, 0, 0], ["Ti", "1c", 0.5, 0.5, 0], ["Ir", "2e", 0, 0.5, 0.5]]}}, "values": {"formation_energy_eV_per_atom": -0.965, "energy_above_hull_meV_per_atom": 74, "cohesive_energy_eV_per_atom": 6.7, "band_gap_eV": 0.0, "states_at_fermi_level_per_eV_per_atom": 0.88, "unenhanced_sommerfeld_coefficient_mJ_per_K2_per_mol_of_atoms": 2.07, "density_g_per_cm3": 12.59, "volume_Å3_per_atom": 15.73, "magnetic_order": "none", "formation_energy_with_spin_orbit_eV_per_atom": -0.953, "band_gap_with_spin_orbit_eV": 0.0, "states_at_fermi_level_with_spin_orbit_per_eV_per_atom": 0.85, "dimensions_of_bonding": 3, "is_polar": false, "nearest_neighbours_Å": {"Sc–Ir": 2.74, "Ti–Ir": 2.74}, "neighbours": {"Sc": "8 Ir at 2.74 Å, 2 Sc at 3.04 Å and 4 Ti at 3.22 Å", "Ti": "8 Ir at 2.74 Å, 2 Ti at 3.04 Å and 4 Sc at 3.22 Å", "Ir": "4 Sc at 2.74 Å, 4 Ti at 2.74 Å and 6 Ir (2 at 3.04 and 4 at 3.22 Å)"}, "lowest_mixture_of_other_formulas": [{"formula": "TiIr", "space_group": "Cmmm", "share_of_atoms": 0.5, "formation_energy_eV_per_atom": -0.957, "structure_is_from": "OQMD"}, {"formula": "ScIr", "space_group": "Pm-3m", "share_of_atoms": 0.5, "formation_energy_eV_per_atom": -1.122, "structure_is_from": "the Materials Project"}], "energy_above_that_mixture_meV_per_atom": 74}, "notes_on_the_results": {"notes": ["Another structure of this formula, one from Alexandria in space group P4/mmm too but with its atoms arranged differently, lies 61 meV per atom below the crystal. That structure has a formation energy of −1.026 eV per atom and 15.8 Å³ per atom, and is listed with 4 atoms in its primitive cell. On its own mesh of k-points, that structure's gap is zero in r²SCAN.", "No lower state came from starting with parallel or opposed spins."]}, "run_times": {"relaxation_and_ground_state": ["The learned potential PET-MAD, first guess at the structure, which DFT may not use (4 atoms): 12 s on 4 vCPUs (AMD EPYC).", "Our DFT code, r²SCAN single point, 11 runs: from 5 s (4 atoms, 504 k-points, light settings) to 17 s (8 atoms, 252 k-points, spin-polarised, light settings) on 4 vCPUs (AMD EPYC), summing to 1.8 min.", "Our DFT code, r²SCAN relaxation (4 atoms, 588 k-points, 5 steps): 9 s on 4 vCPUs (AMD EPYC).", "Our DFT code, r²SCAN relaxation (4 atoms, 3,328 k-points, 4 steps): 5 s on 16 vCPUs (AMD EPYC).", "Our DFT code, r²SCAN single point with band energies (4 atoms, 648 k-points, bands at 301 k-points): 8 s on 4 vCPUs (AMD EPYC).", "Our DFT code, r²SCAN single point with density of states (4 atoms, 2,662 k-points): 12 s on 4 vCPUs (AMD EPYC).", "Our DFT code, r²SCAN+SOC single point with density of states (4 atoms, 2,662 k-points): 19 s on 16 vCPUs (AMD EPYC).", "Together these used 16 vCPU-minutes."]}}